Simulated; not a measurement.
{"formula": "CrOCl", "space_group": "Pmmn", "property": "the elastic constants, and the bulk, shear and Young's moduli", "method": {"name": "small strains, starting from the crystal as relaxed in vdW-DF3-opt2", "program": "VASP 6.6.1", "run_in": "vdW-DF3-opt2", "as_run": ["VASP strained the relaxed crystal, in vdW-DF3-opt2."], "by_quantity": ["bulk modulus: vdW-DF3-opt2, Hill's mean"], "in_general": "The cell is strained slightly along each independent direction, its atoms are relaxed, and the elastic constants are read from the stresses, in the ground state's own method and magnetic order. The moduli are Hill's means for a dense polycrystal at 0 K. They say how a perfect crystal gives at first, and nothing of when it yields or breaks. Our DFT code, VASP or ABINIT gives the forces and stresses, and our own scripts fit the constants to them. Outside our DFT code they also relax the atoms, and they correct VASP's stress for its cutoff."}, "notes": ["VASP strained the relaxed crystal, in vdW-DF3-opt2."], "caution": "Some of these results are doubtful; see the notes after them.", "values": {"bulk_modulus_in_GPa": 46, "shear_modulus_in_GPa": 31, "Young's_modulus_in_GPa": 76}, "structure": {"origin_choice": 2, "cell": {"a": 3.159, "b": 3.853, "c": 7.683}, "sites": [["Cr", "2a", 0.25, 0.25, 0.1098], ["O", "2b", 0.25, 0.75, 0.0562], ["Cl", "2b", 0.25, 0.75, 0.6702]], "relaxed_in": "vdW-DF3-opt2", "starting_structure": "a calculated one from the Materials Project"}, "notes_on_the_results": {"notes": ["Elastic constants in GPa (atoms relaxed under strains of about 1%, x along a and y in the plane of a and b, averaged over magnetic domains): C₁₁ = 148, C₁₂ = 28.1, C₁₃ = 16.3, C₂₂ = 253, C₂₃ = 13.7, C₃₃ = 33.3, C₄₄ = 14.0, C₅₅ = 15.5, C₆₆ = 44.0.", "A polycrystal, by Hill's mean: bulk modulus 45.7 GPa, shear modulus 31.0 GPa, Young's modulus 75.9 GPa, Poisson's ratio 0.22. The crystal is so anisotropic that the mean is only a rough guide, since Reuss's and Voigt's bounds put the bulk modulus between 30.3 and 61.1 GPa and the shear modulus between 22.3 and 39.8 GPa."]}, "run_times": {"this_calculation": ["The learned potential PET-OMat, finite-difference Hessian to precondition DFT's relaxation, 9 runs (12 atoms): 9 to 12 s each on 4 vCPUs (AMD EPYC), summing to 97 s.", "VASP, vdW-DF3-opt2 relaxation in a fixed cell for the elastic constants, 9 runs (12 atoms, 96 k-points, spin-polarised): from 3.0 min (1 step) to 14 min (4 steps) on 16 vCPUs, summing to 76 min.", "Together these used 21 vCPU-hours."]}}